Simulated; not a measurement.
{"formula": "MnPtS4", "space_group": "C2/m", "property": "magnetic ordering temperature, exchange couplings and magnons", "method": {"name": "r²SCAN linear response, with a classical Monte Carlo", "program": "The DFT code and UppASD 6.0.2"}, "notes": ["The spins are turned slightly, with all the electrons free to relax, and the energy is mapped on E = −Σ J e·e over pairs of unit vectors, so a positive J favours parallel spins.", "The magnons are from linear spin-wave theory without anisotropy.", "The Curie–Weiss temperature is much rougher than an ordering temperature, and can have the wrong sign where couplings compete.", "A coupling's neighbours are the number of such pairs that an atom of its first site has, on average.", "With the same couplings, quantum spins S would have mean-field and Curie–Weiss temperatures (S + 1)/S times as large as these classical ones.", "The values leave out spin–orbit coupling.", "The remaining notes are on the crystal's structure and ground state.", "Without a U, the gap in r²SCAN+rVV10 of a compound with moments on an open d shell can be several times too narrow.", "r²SCAN+rVV10 can choose the wrong magnetic order, or give one to a crystal that really has none."], "values": {"neel_temperature_K": 108, "mean_field_temperature_K": 181, "curie_weiss_temperature_K": -10, "model_keeps_the_order": true, "magnon_bandwidth_meV": 53, "fastest_magnon_speed_km_per_s": 15, "slowest_magnon_speed_km_per_s": 3.1, "mean_spins_with_what_they_induce_μB": {"Mn": 2.98}, "chief_couplings": [{"pair": "Mn–Mn", "distance_Å": 3.46, "neighbours": 2, "spins": "parallel", "J_meV": 13.4}, {"pair": "Mn–Mn", "distance_Å": 5.96, "neighbours": 2, "spins": "opposed", "J_meV": -1.0}, {"pair": "Mn–Mn", "distance_Å": 6.49, "neighbours": 4, "spins": "parallel", "J_meV": 0.21}, {"pair": "Mn–Mn", "distance_Å": 6.89, "neighbours": 4, "spins": "opposed", "J_meV": -5.6}, {"pair": "Mn–Mn", "distance_Å": 6.92, "neighbours": 2, "spins": "parallel", "J_meV": -2.7}]}, "structure": {"cell": {"a": 12.449, "b": 3.458, "c": 5.957, "beta": 118.3}, "sites": [["Mn", "2a", 0, 0, 0], ["Pt", "2d", 0, 0.5, 0.5], ["S", "4i", 0.117, 0, 0.4457], ["S", "4i", 0.3829, 0, 0.0453]], "relaxed_in": "r²SCAN+rVV10", "starting_structure": "a calculated one from the Alexandria database"}, "ground_state": {"method": "r²SCAN+rVV10", "program": "dft", "energy_above_hull_meV_per_atom": 28, "magnetic_order": "antiferromagnetic"}, "notes_on_the_results": {"notes": ["In this calculation it is an insulator.", "All of one atom's couplings add up to: Mn +46.7 meV. In such a sum each counts as positive where it favours this order. The model fades them out between 7 and 14 Å, and each sum is of the faded ones, though the chief couplings are given whole. In the model, parallel spins lie 25 meV per spin above this order, with the structure held.", "In the model this order is stable against every small turn, so no spiral, canting or other order lies lower.", "The response is on a k-mesh of 135 points, with a smearing of 0.05 eV.", "For Cr, Mn, Fe and Ni, r²SCAN's couplings are usually too strong (judging by Alaei et al., arXiv:2504.15764). Classical spins order too low, which partly hides that in the temperature."]}, "run_times": {"this_property": ["r²SCAN single point (12 atoms, 80 k-points, spin-polarised, light settings): 13 s on 4 vCPUs (AMD EPYC).", "r²SCAN single point with exchange couplings (12 atoms, 135 k-points, spin-polarised): 80 s on 16 vCPUs (Intel Xeon).", "UppASD, classical Heisenberg Monte Carlo temperature scan with the model's ground state and spin waves (2 spins and 110 couplings per cell, supercells of some thousands of spins): 2.2 min on 2 vCPUs (Intel Xeon).", "Together these used 27 vCPU-minutes."]}}